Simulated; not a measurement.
{"formula": "Mn3ZnN", "space_group": "Pm-3m", "property": "magnetocrystalline anisotropy and orbital moments", "method": {"name": "r²SCAN with spin–orbit coupling, in the projected form, by second variation, summed by tetrahedra, without the spins' canting", "program": "dft", "known_error": "On 20 ferromagnetic metals in our tests, given their measured structures and orders, it had the measured easy direction for 16 and the anisotropy constant within a factor of two for 10, but another order can reverse its sign. r²SCAN has no unique form for spins that can tilt. On 60 random magnets with small cells, in the DFT code but with smearing, older PAW data and coarser k-meshes, the spin–orbit part in its multicollinear form, which we trust less, differed from the projected form's by a median of 21%, and had the other sign for 6."}, "notes": ["The anisotropy is for 0 K, and includes the dipolar energy. We haven't tested the orbital moments against measurements.", "The remaining notes are on the crystal's structure and ground state.", "r²SCAN can give a metal moments that are too large, or that the real one lacks, and can choose the wrong order.", "r²SCAN's large moments on Mn made several metals' volumes over 5% too large in our tests."], "caution": "The crystal's structure or ground state is in some doubt; see the notes after the results.", "values": {"anisotropy_constant_MJ_per_m3": -1.18, "anisotropy_energy_meV_per_magnetic_atom": -0.15, "easy_plane_at_right_angles_to": "[1 −1 −1]", "direction_is_clear_of_the_k_point_error": true, "orbital_moments_μB": {"spins along [1 −1 −1]": {"Mn": 0.01, "Zn": -0.003, "N": -0.003}, "spins along [110]": {"Mn": 0.008, "Zn": -0.001, "N": -0.003}}}, "structure": {"cell": {"a": 3.942}, "sites": [["Mn", "3c", 0, 0.5, 0.5], ["Zn", "1a", 0, 0, 0], ["N", "1b", 0.5, 0.5, 0.5]], "relaxed_in": "r²SCAN", "starting_structure": "a measured one from the Crystallography Open Database"}, "ground_state": {"method": "r²SCAN", "program": "dft", "energy_above_hull_meV_per_atom": 0, "magnetic_order": "antiferromagnetic"}, "notes_on_the_results": {"notes": ["In the calculated order, spins are opposed in 1/4 of the Mn–Mn pairs at 2.79 Å and in half at 3.94 Å. The real crystal's pattern can be another.", "Spin–orbit coupling is added to the collinear state by second variation. In r²SCAN the spin moments within atomic spheres are Mn ±3.02; Zn ±0.09; N ±0.10 and 0.00 μB.", "The spins lie in the plane at right angles to [1 −1 −1]. Along [1 −1 −1] they cost 0.150 meV per magnetic atom more, so K = −1.18 MJ/m³, to within about 0.01 from the k-points and how they are summed. The order has less symmetry than the crystal, and this is for the domain whose spins are reversed by the shortest step along [011] and kept by that along [101].", "In meV per magnetic atom, the energy along [110] less that along [1 −1 −1] is made of +0.008 from spin–orbit coupling in second variation with smearing, −0.002 from removing the smearing and −0.156 from the dipolar fields between the atoms (without a sample's shape). Half the change in each element's spin–orbit energy is Mn +0.011, Zn −0.004, N +0.000. That splits what two elements cause together equally between them, and would add up to the first part if second order were exact.", "Orbital moments are means over a site's atoms, projected on orthogonalised (Löwdin) atomic orbitals, in second variation, and positive where parallel to the atom's spin.", "The dipolar part is summed over the spin density of the run without spin–orbit coupling. It leaves out each atom's field on itself, taking an atom to be all the points that lie nearest to it. With touching spheres as the atoms, it would be −0.153 meV per magnetic atom, in place of −0.156.", "In its projected form, r²SCAN sees the spin density only along the direction that is being tested, so a tilt of the spins away from that direction has no exchange field. Symmetry lets the spins cant when they lie along some of these directions. The projected form leaves out the energy of that canting, which can exceed the whole anisotropy, and reverse its sign.", "The finest k-mesh has 1,600 points. The directions' energies are summed on it by tetrahedra, which have no smearing but converge more slowly with the k-mesh. The density, the spin and orbital moments and the elements' shares have a Gaussian smearing of 0.1 eV. The PAW data and the cutoff, of 561 eV, are the defaults of the DFT code.", "The remaining notes are on the crystal's structure and ground state.", "In its magnetic order, a distortion strains the crystal by up to 1.1% and shifts atoms by up to 0.04 Å, which is averaged out in the structure that is given."]}, "run_times": {"this_property": ["r²SCAN single point (20 atoms, 200 k-points, spin-polarised): 31 s on 8 vCPUs (Intel Xeon).", "NumPy and SciPy, dipolar sum over the spin density: 10 s on 8 vCPUs (Intel Xeon).", "r²SCAN single point with force-theorem magnetic anisotropy, continued from the converged state, 2 runs (20 atoms, 200 k-points, spin-polarised): 1.9 min and 6.1 min (1,600-point k-mesh for the non-self-consistent bands) on 8 vCPUs (Intel Xeon).", "Together these used 70 vCPU-minutes."]}}